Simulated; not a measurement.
{"formula": "ZnSnSb2", "space_group": "I-42d", "property": "point defect", "of": {"defect": "Sn vacancy"}, "method": {"name": "HSE06 supercell at one k-point, with the atoms held where r²SCAN+rVV10 left them after a search in PBEsol, and corrected for its size", "program": "VASP 6.6.1, with our DFT code for the band gap and the permittivities, and pydefect 0.10.1 for the correction", "known_error": "This sort of defect wasn't checked systematically, but donors' levels deeper than 0.1 eV were 0.3 eV from measured ones on average, and anion vacancies' 0.5 eV."}, "notes": ["At a charge of −2 or above, the vacancy's holes can bond the anions around it in many ways. So further starting structures brought those anions together, or moved one towards the empty site. The most promising new structures, if any, were also relaxed in r²SCAN+rVV10, and count where it finds them clearly lower. A still lower one isn't ruled out.", "The remaining notes are on the crystal's structure and ground state.", "With spin–orbit coupling a gap in r²SCAN+rVV10 is usually too narrow, so it needn't be nearer the real one than the gap without."], "caution": "Some of these results are doubtful; see the notes after them.", "values": {"host_band_gap_eV": 0.57, "stable_charges": [0], "further_charges_may_be_stable": true, "transition_levels": []}, "structure": {"cell": {"a": 6.277, "c": 12.607}, "sites": [["Zn", "4a", 0, 0, 0], ["Sn", "4b", 0, 0, 0.5], ["Sb", "8d", 0.2234, 0.25, 0.125]], "relaxed_in": "r²SCAN+rVV10", "starting_structure": "a calculated one from the Materials Project"}, "ground_state": {"method": "r²SCAN+rVV10", "program": "our DFT code", "energy_above_hull_meV_per_atom": 0, "magnetic_order": "none"}, "notes_on_the_results": {"notes": ["Charges from +2 to −4 were calculated, in a supercell of 48 atoms whose images lie 11.8 Å apart. There, at one mean-value k-point, away from Γ, VASP relaxed 36 defect structures with PBEsol, and then, with r²SCAN+rVV10, the best at each charge that the defect held. A relaxation stops, often at its first step in the second functional, once it is predicted to gain under 4 meV more in the first or 8 meV in the second, and that gain is counted. One that runs out of steps may have up to 50 meV left. The size correction (after Kumagai and Oba) uses a static permittivity of 15.2 to 15.4 by axis, from our DFT code's perturbation theory with r²SCAN. That functional gives this crystal a direct gap of only 0.26 eV, so the permittivity is a rough one, from a coarse k-mesh that avoids the points of high symmetry.", "VASP then ran HSE06 on four of the defect's structures and on the perfect cell, with the atoms held. Those are the states that were stable in r²SCAN or might become so, and the hybrid hasn't tested any other charge. The valence-band top is the perfect cell's highest level, moved by r²SCAN's step from its k-point to the true top, and the gap of 0.6 eV is HSE06's by our DFT code. Spin–orbit coupling is left out, and may narrow that gap by up to a few tenths of an eV.", "The defect is neutral at every Fermi level, with no level found in the gap. No positive state was found to be stable in the gap. No negative state was found to be stable in the gap.", "Counting from the valence-band top, the study from r²SCAN+rVV10's energies, in the same gap, has no level in the gap.", "At a charge of 0, one Sb atom nearby moves 2.5 Å, into the empty site, and then has 3 Sb at 2.86 to 2.89 Å.", "At a charge of 0 it has in effect become Sb on Sn's site beside a vacancy of Sb. No barrier to that change was calculated, so a plain vacancy may persist, with other levels. Only the nearest neighbours are listed, so longer bonds may be left out.", "The study in r²SCAN has these doubts, which the hybrid hasn't tested. With the Fermi level at the conduction-band bottom, Zn on Sn's site and a distant vacancy of Zn together cost 1.1 eV less, so there this vacancy may turn into such a pair.", "The remaining notes are on the crystal's structure and ground state.", "In r²SCAN+rVV10, a gap as narrow as this crystal's is often half the real one, or less."]}, "run_times": {"this_property": ["Our DFT code, r²SCAN single point, 2 runs (8 atoms): 7 s (36 k-points) and 10 s (147 k-points) on 4 vCPUs (AMD EPYC).", "Our DFT code, r²SCAN single point with band energies, 5 runs (8 atoms): from 10 s (75 k-points, bands at 4 k-points) to 23 s (5×5×5 k-mesh, bands at 61 k-points) on 4 vCPUs (AMD EPYC), summing to 68 s.", "Our DFT code, HSE06 single point with band energies, 2 runs (8 atoms, 75 k-points, bands at 3 k-points): 73 s to 1.9 min each on 16 vCPUs (AMD EPYC).", "Our DFT code, r²SCAN DFPT permittivity and Born charges with their ground state (8 atoms, 32 k-points): 4.1 min on 4 vCPUs (AMD EPYC).", "Our DFT code, r²SCAN DFPT Γ-point phonons with their ground state (8 atoms, 32 k-points): 21 min on 4 vCPUs (AMD EPYC).", "pydefect, finite-size charge corrections, 38 runs: 2 to 3 s each on 4 vCPUs, summing to 79 s.", "Its runs, timed or not, include those on the perfect crystal, and the semilocal search for the defect's structures."]}}